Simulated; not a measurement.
{"formula": "CaBi2HfO6", "space_group": "R3", "property": "Pockels effect", "method": {"name": "r²SCAN perturbation theory for χ⁽²⁾, the Raman tensors, the Born charges and the vibrations at Γ, in a clamped cell at 0 K and at low optical frequency", "program": "The DFT code, with our own scripts for combining those by Veithen, Gonze and Ghosez's formula", "known_error": "In our tests on ten bulk crystals with gaps over 1.5 eV in r²SCAN, a main entry was typically 16% from the measured one and 0.6 to 1.3 times it, but three or four times off against films of AlN and GaN, and other entries were rougher."}, "notes": ["r is in Voigt's notation, with x along a and z along c. Symmetry gives the entries that aren't listed, and all change sign in the inverted crystal.", "Each largest value is over all polarisations of the light and directions of the field. The field's sense, which isn't given, is the one that makes r positive, and its parts' signs follow that.", "A field E changes the refractive index n by −n³rE/2.", "Where a cation has a lone pair, as Pb, Bi and Sn can, r²SCAN can greatly overstate the polar distortion, as it did in PbTiO₃ and Sn₂P₂S₆.", "The tests that give the known error had no compound of Bi.", "The values leave out spin–orbit coupling.", "The remaining notes are on the crystal's structure and ground state.", "With spin–orbit coupling a gap in r²SCAN is usually too narrow, so it needn't be nearer the real one than the gap without."], "structure": {"cell": {"a": 5.913, "c": 14.847}, "sites": [["Ca", "3a", 0, 0, 0], ["Bi", "3a", 0, 0, 0.2172], ["Bi", "3a", 0, 0, 0.7148], ["Hf", "3a", 0, 0, 0.5053], ["O", "9b", 0.0123, 0.4195, 0.78], ["O", "9b", 0.0284, 0.7519, 0.6079]], "relaxed_in": "r²SCAN", "starting_structure": "a calculated one from the Alexandria database"}, "values": {"largest_r_pm_per_V": 20.1, "largest_n3r_pm_per_V": 226, "largest_n3r_over_the_permittivity_along_the_field_pm_per_V": 7.63, "of_the_largest_r": {"light_polarised": "at θ = 54° from z and φ = −14° from x", "field": "at θ = 53° from z and φ = −35° from x", "electrons_part_pm_per_V": 1.68, "ions_part_pm_per_V": 18.5, "clamped_permittivity_along_the_field": 32.0, "vibrations_that_give_most": [{"frequency_cm-1": 72, "part_pm_per_V": 6.99, "kinetic_energy": "79% on Bi and 13% on Hf"}, {"frequency_cm-1": 140, "part_pm_per_V": 4.05, "kinetic_energy": "40% on Bi, 36% on O and 17% on Hf"}, {"frequency_cm-1": 129, "part_pm_per_V": 2.16, "kinetic_energy": "54% on Bi, 29% on Hf and 14% on O"}]}, "of_the_largest_n3r_over_the_permittivity": {"light_polarised": "at θ = 57° from z and φ = −14° from x", "field": "at θ = 32° from z and φ = −35° from x", "refractive_index": 2.241, "r_pm_per_V": 18.7, "electrons_part_pm_per_V": 1.56, "ions_part_pm_per_V": 17.2, "clamped_permittivity_along_the_field": 27.6, "vibrations_that_give_most": [{"frequency_cm-1": 140, "part_pm_per_V": 5.75, "kinetic_energy": "40% on Bi, 36% on O and 17% on Hf"}, {"frequency_cm-1": 72, "part_pm_per_V": 4.61, "kinetic_energy": "79% on Bi and 13% on Hf"}]}, "r_pm_per_V": {"r33": -12.5, "r13": -11.9, "r51": -10.6, "r22": -7.21, "r41": -4.06, "r11": -3.68}, "electrons_parts_pm_per_V": {"r33": -0.87, "r13": -1.07, "r51": -1.13, "r22": -0.42, "r41": 0.0, "r11": -0.32}, "ions_parts_pm_per_V": {"r33": -11.6, "r13": -10.8, "r51": -9.48, "r22": -6.78, "r41": -4.06, "r11": -3.36}, "refractive_indices_for_light_polarised": {"across c": 2.259, "along c": 2.202}}, "ground_state": {"method": "r²SCAN", "program": "dft", "energy_above_hull_meV_per_atom": 54, "magnetic_order": "none"}, "notes_on_the_results": {"notes": ["The electrons' response keeps r²SCAN's own gap, which is about 3.9 eV on its k-mesh, though a mesh can miss the band edges. The cell is clamped, as above its acoustic resonances, so the part that a piezoelectric strain adds is left out.", "The product n³r is largest for about the same light and field as r.", "The remaining notes are on the crystal's structure and ground state.", "Without spin–orbit coupling, a wide gap in r²SCAN of an oxide of Bi is typically within about 10% of the measured edge of absorption."]}, "run_times": {"this_property": ["r²SCAN DFPT Raman tensors and χ⁽²⁾ with their ground state (10 atoms, 3×3×3 k-mesh, 5×5×5 k-mesh for the density and further k-points of its own for the field's response): 52 s on 16 vCPUs (Intel Xeon).", "r²SCAN DFPT Γ-point phonons, permittivity and Born charges with their ground state (10 atoms, 4×4×4 k-mesh, further k-points of its own for the field's response): 26 s on 16 vCPUs (AMD EPYC).", "Together these used 21 vCPU-minutes."]}}